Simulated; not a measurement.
{"formula": "Cs2NiCrSe4", "space_group": "C2/c", "property": "Bader charges", "method": {"name": "r²SCAN+rVV10, with Bader's analysis of the density", "program": "our DFT code", "known_error": "In our tests on over 100 crystals, our DFT code's and VASP's mean charges of an element differed by 0.01 e in the median, and by about 0.3 e at most, in perchlorates, where our DFT code's match a calculation with all the electrons."}, "notes": ["A Bader charge is not an oxidation state: in a salt it's usually smaller, and in an alloy it also counts how the atoms share the space.", "Our own script averages the atoms' charges, and gives any maximum of the density on a bond between two like atoms of a non-metal or metalloid to those atoms.", "The remaining notes are on the crystal's structure and ground state.", "r²SCAN's large moments can open a gap in a chalcogenide or pnictide of Fe, Co or Ni that is really a metal, as FeSe is, though a real gap may also be over twice as wide.", "r²SCAN+rVV10 can choose the wrong magnetic order, or give one to a crystal that really has none."], "values": {"mean_charges_e": {"Cs": 0.8, "Ni": 0.47, "Cr": 1.16, "Se": -0.81}, "mean_basin_volumes_Å3": {"Cs": 37.1, "Ni": 13.7, "Cr": 11.4, "Se": 35.8}}, "structure": {"cell": {"a": 14.713, "b": 5.518, "c": 13.432, "beta": 117.16}, "sites": [["Cs", "8f", 0.1808, 0.2461, 0.0993], ["Ni", "4e", 0, 0.0114, 0.25], ["Cr", "4e", 0, 0.498, 0.25], ["Se", "8f", 0.0576, 0.2556, 0.6535], ["Se", "8f", 0.1329, 0.2576, 0.3724]], "relaxed_in": "r²SCAN+rVV10", "starting_structure": "a calculated one from the Alexandria database"}, "ground_state": {"method": "r²SCAN+rVV10", "program": "our DFT code", "energy_above_hull_meV_per_atom": 61, "magnetic_order": "antiferromagnetic"}, "notes_on_the_results": {"notes": ["The remaining notes are on the crystal's structure and ground state.", "The crystal's relaxation began in space group Fddd with 16 atoms in the primitive cell, and didn't keep that symmetry."]}, "run_times": {"this_property": ["Our DFT code, r²SCAN+rVV10 single point with Bader charges, 2 runs (32 atoms, 120 k-points, spin-polarised): 14 to 71 min each on 16 vCPUs (Intel Xeon)."]}}